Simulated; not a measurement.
{"formula": "SrGa3Ge", "space_group": "I4mm", "property": "electric field gradients and quadrupole couplings", "method": {"name": "r²SCAN", "program": "dft", "known_error": "In our tests on 74 crystals, 83 quadrupole couplings of various elements lay typically 10% from the measured ones, and within 25% four times in five, though small ones can be far off."}, "notes": ["The gradients are for atoms at rest. Vzz is the tensor's principal value of largest size. A coupling is the size of eQVzz/h, for the isotope's tabulated quadrupole moment Q (Stone, IAEA, INDC(NDS)-0833, 2021). A site's number counts its element's sites in the structure's order."], "caution": "Some of these results are doubtful; see the notes after them.", "values": {"sites": {"Sr": {"Vzz_1e21_V_per_m2": 0.84, "asymmetry": 0.0, "isotope": "87Sr", "quadrupole_coupling_size_MHz": 6.21, "highest_NQR_line_MHz": 1.04}, "Ga1": {"Vzz_1e21_V_per_m2": 0.8, "asymmetry": 0.0, "Vzz_axis": "along c (towards a neighbouring Ge)", "isotope": "69Ga", "quadrupole_coupling_size_MHz": 3.32, "highest_NQR_line_MHz": 1.66}, "Ga2": {"Vzz_1e21_V_per_m2": -4.75, "asymmetry": 0.77, "Vzz_axis": "along c", "isotope": "69Ga", "quadrupole_coupling_size_MHz": 19.6, "highest_NQR_line_MHz": 10.8}, "Ge": {"Vzz_1e21_V_per_m2": -1.48, "asymmetry": 0.0, "isotope": "73Ge", "quadrupole_coupling_size_MHz": 6.99, "highest_NQR_line_MHz": 1.17}}}, "structure": {"cell": {"a": 4.599, "c": 10.169}, "sites": [["Sr", "2a", 0, 0, 0], ["Ga", "2a", 0, 0, 0.3694], ["Ga", "4b", 0, 0.5, 0.2478], ["Ge", "2a", 0, 0, 0.6182]], "relaxed_in": "r²SCAN", "starting_structure": "a calculated one from the Alexandria database"}, "ground_state": {"method": "r²SCAN", "program": "dft", "energy_above_hull_meV_per_atom": 44, "magnetic_order": "none"}, "notes_on_the_results": {"notes": ["By Löwdin's projections, Ga1's p orbital along the axis of Vzz holds 0.71 electrons, and the two across it 0.77 each on average; Ga2's p orbital along the axis of Vzz holds 0.76 electrons, and the two across it 0.60 each on average. These counts move charge from anions to cations, so they compare only between sites with like neighbours, and to about 0.03 electron. In our tests an imbalance of under 0.2 electron followed the gradient poorly.", "At Sr and Ge, a coarser mesh of k-points may change the gradient by up to a quarter, or by 0.04 × 10²¹ V/m² where it is small."]}, "run_times": {"this_property": ["r²SCAN single point with electric field gradients, 2 runs (5 atoms): 30 s (2,025 k-points) and 49 s (3,888 k-points) on 4 vCPUs (AMD EPYC).", "r²SCAN single point (5 atoms, 864 k-points): 14 s on 4 vCPUs (AMD EPYC).", "Together these used 6.2 vCPU-minutes."]}}